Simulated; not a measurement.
{"formula": "K3Mg2SbO6", "space_group": "C2/m", "property": "orbital make-up of the electronic states", "method": {"name": "r²SCAN, with Löwdin's projections of the states", "program": "our DFT code", "known_error": "In our tests on 61 crystals, our DFT code and VASP agreed within 0.05 eV on a centre and 1 point on a share nine times in ten, but another choice of orbitals often changes a share by 10 to 60% of itself, and typically moves a centre by 0.1 eV, or by 0.3 for an early metal's d and 0.7 for a metal's p."}, "notes": ["Our DFT code projects the states on free atoms' orbitals, made orthogonal by Löwdin's method, and our own script averages over energy, so counts and shares are approximate.", "A shell's centre is the mean energy of the middle 80% of its filled states, over all its element's atoms, and its marks are the means around their 10% and 90% points. Its count includes its share of the bonds, so a formally empty shell has one too.", "What a shell has below the lowest energy that is counted, as in the 2s bands of N, O and F, is left out, so its count can be short.", "Energies are from the valence-band top, and states are counted down to −12 eV, or −17 for K 3p and Sb 5s. A shell may have gaps between its marks, so its centre is a mean and needn't be a level. Weight in a distant band can pull a mark far out, and the centre too.", "The shares of the highest filled and the lowest empty state are means over any states that are degenerate with them. Those within 0.3 eV can differ, since a flatter band nearby can outweigh that state.", "These states are calculated without spin–orbit coupling, which would split Sb 5p.", "The remaining notes are on the crystal's structure and ground state.", "The gap in r²SCAN is typically 20 to 30% too narrow, by our tests."], "caution": "Some of these results are doubtful; see the notes after them.", "values": {"filled_shells": {"K 3p": {"electrons_per_atom": 5.9, "centre_eV": -12.28, "lower_mark_eV": -13.1, "upper_mark_eV": -11.9}, "Sb 5s": {"electrons_per_atom": 0.7, "centre_eV": -6.81, "lower_mark_eV": -6.9, "upper_mark_eV": -6.7}, "Sb 5p": {"electrons_per_atom": 1.1, "centre_eV": -3.56, "lower_mark_eV": -3.8, "upper_mark_eV": -3.1}, "O 2p": {"electrons_per_atom": 5.3, "centre_eV": -1.4, "lower_mark_eV": -3.7, "upper_mark_eV": -0.3}}, "shares_within_0.3_eV_of_the_valence_band_top_percent": {"O 2p": 97, "the rest": 3}, "shares_within_0.3_eV_of_the_conduction_band_bottom_percent": {"O 2p": 19, "Sb 5s": 13, "the rest": 68}, "shares_of_the_highest_filled_state_percent": {"O 2p": 97, "the rest": 3}, "shares_of_the_lowest_empty_state_percent": {"O 2p": 16, "Sb 5s": 12, "the rest": 73}}, "structure": {"cell": {"a": 5.453, "b": 9.455, "c": 6.324, "beta": 106.63}, "sites": [["K", "2a", 0, 0, 0], ["K", "4g", 0, 0.3264, 0], ["Mg", "4h", 0, 0.1664, 0.5], ["Sb", "2d", 0, 0.5, 0.5], ["O", "4i", 0.2457, 0, 0.679], ["O", "8j", 0.2165, 0.3429, 0.6762]], "relaxed_in": "r²SCAN", "starting_structure": "a calculated one from the Alexandria database"}, "ground_state": {"method": "r²SCAN", "program": "our DFT code", "energy_above_hull_meV_per_atom": 17, "magnetic_order": "none"}, "notes_on_the_results": {"notes": ["The highest energy at which K 3p holds most of the states is −11.73 eV, and the next band begins 4.75 eV above that.", "The rest of the states lies in shells that aren't named, such as most elements' outer s, or in no orbital, as between the atoms. At the conduction-band bottom it is so large that the named shells are a poor description. Most metals' empty p shells aren't projected on, so their neighbours' counts and shares take in part of that weight."]}, "run_times": {"this_property": ["Our DFT code, r²SCAN single point with density of states (12 atoms, 144 k-points, 1,296-point k-mesh for the density of states): 23 s on 16 vCPUs (AMD EPYC)."]}}